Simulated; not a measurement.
{"molecule": "Si(CF3)Cl", "what": "The cross section and rate for the ionisation of chloro(trifluoromethyl)silicon by electrons, with its polarisability, in the gas", "formula": "CClF3Si", "ligands": {"CF3": "trifluoromethyl"}, "about": "Each species is calculated as one molecule in vacuum, in its lowest form found. Molecules are chosen to fill series, and some have never been made.", "series": ["The ions of M(CF3)Cl, in the gas", "The ions of SiClX, in the gas", "The ions of Si(CF3)X, in the gas", "The ions of Si(CF3)₂₋ₙClₙ, in the gas", "The ions of Si(CF3)Clₙ, in the gas"], "method": {"structure": "The lowest form found of the neutral, a singlet, from starts that the learned potential OrbMol-v2 proposed. It was relaxed in ωB97X-D3(BJ), in PySCF.", "cross_section": "The binary-encounter-Bethe (BEB) model of Kim and Rudd (Phys. Rev. A 50, 3954), a formula with no fitted constant, on the binding and kinetic energies of Hartree–Fock orbitals from PySCF 2.15.1. Those are in def2-TZVP. The level with the largest share (94%) of the orbital that ωB97X-D3(BJ)'s ion lacks is moved to ωB97M-V's vertical ionisation energy, as is any that lies above that, and the others keep Hartree–Fock's energies, which are often too deep. The rates depend strongly on those levels, so they're rougher than the peak. It's the total over all the ions that a collision gives, but leaves out excitation followed by autoionisation. Orbitals of like energies are listed together. Atoms beyond Ne have that basis uncontracted, and SBKJC core potentials, after Huo and Kim (Chem. Phys. Lett. 319, 576). Ionisation from those cores is left out.", "on_G₀W₀'s_levels": "The same sum, on ωB97X-D3(BJ)'s orbitals in that basis, with their binding energies from PySCF's G₀W₀ (density-fitted, by analytic continuation), and with no level moved. Each estimates a band of the photoelectron spectrum, without spin–orbit coupling, though beyond about 20 eV a real band often breaks up into satellites. Levels that DFT puts deeper than 40 eV only keep DFT's energies, and are marked so. A level's make-up is Löwdin's, in the free atoms' orbitals.", "dipole_and_polarisability": "ωB97M-V without its VV10 term, in PySCF, with all electrons in x2c-TZVPPall and diffuse functions. The polarisability is the electronic part alone, from the dipole in small static fields."}, "checks_against_measurements": ["On 13 measured peak cross sections of main-group molecules (etchants, CO2 and halides of Si, Ga, Ge and Sn), BEB on Hartree–Fock's levels is off by a mean of 1.54 Å² (20.6%), and it misses the limits that were set beforehand (20% in values, 50% in their differences, and 85% of those with the right sign). Its mean signed error is -9.8%, and its largest is 3.71 Å². Its differences between related molecules are 38% off, and 10 of the 11 that are clearly not zero have the right sign. On those 13, BEB on G₀W₀'s levels is off by 22.7%, and misses the limits too. On 7 more (alcohols, oxides of nitrogen and C2H2), which are too few to judge, the two are off by 12.5% and 20.6%, or 16.1% and 19.5% with a rough value for SiMe4.", "The rates, and the cross sections away from the peak, aren't checked.", "On 240 measured photoelectron bands up to 20 eV, of 50 small closed-shell molecules with no metal (matched in order), G₀W₀ is off by a mean of 0.24 eV (1.6%) and at most 1.0 eV, which passes the limit of 3% that was set beforehand. On 58 measured first bands of closed shells, many with heavy atoms, G₀W₀ is off by a mean of 0.15 eV (1.3%) and at most 0.5 eV, which passes the limit of 3% that was set beforehand. Radicals' aren't checked.", "On 16 measured polarisabilities (of hydrides, halides, three metallocenes and OsO4), ωB97M-V is off by a mean of 0.31 Å³ (3.6%), which passes the limit of 6% that was set beforehand, as do its trends. It had no case like this one, so this counts as unchecked."], "vertical_ionisation_energy_eV": {"ωB97M-V": 10.0, "PBE0-D3(BJ)": 9.82, "r²SCAN-D4": 9.63, "B2GP-PLYP-D3(BJ)": 9.97, "CCSD(T)": 10.13}, "Hartree–Fock_orbitals_[binding_eV,kinetic_eV,electrons]": [[10.4, 24.1, 2, "moved to the ionisation energy"], [13.6, 27.0, 2], [13.7, 22.2, 2], [14.5, 40.8, 2], [17.6, 94.2, 2], [18.0, 34.9, 2], [18.0, 90.2, 4], [19.2, 84.6, 4], [22.1, 75.4, 4], [22.5, 55.9, 2], [26.3, 75.5, 2], [30.7, 14.2, 2], [44.3, 105.4, 4], [46.8, 91.8, 2], [312.5, 436.5, 2], [716.6, 1013.4, 6]], "BEB_cross_section_Å²": {"10 eV": 0.000573, "12 eV": 0.316, "15 eV": 0.966, "20 eV": 2.59, "30 eV": 5.64, "50 eV": 8.64, "70 eV": 9.61, "100 eV": 9.77, "200 eV": 8.3, "500 eV": 5.18, "1000 eV": 3.22}, "its_peak": {"eV": 90, "Å²": 9.81}, "BEB_rate_coefficient_for_Maxwellian_electrons_m³_per_s": {"kT = 2 eV": {"value": 1.7e-16, "with_the_methods'_highest_and_lowest_ionisation_energies": [1.6e-16, 2e-16]}, "kT = 3 eV": {"value": 1.4e-15, "with_the_methods'_highest_and_lowest_ionisation_energies": [1.3e-15, 1.6e-15]}, "kT = 5 eV": {"value": 9.8e-15, "with_the_methods'_highest_and_lowest_ionisation_energies": [9.6e-15, 1.1e-14]}, "kT = 10 eV": {"value": 5.6e-14, "with_the_methods'_highest_and_lowest_ionisation_energies": [5.6e-14, 5.8e-14]}}, "on_G₀W₀'s_levels": {"G₀W₀_levels_[binding_eV,kinetic_eV,electrons,make-up]": [[10.2, 30.8, 2, "33% Si 3p, 25% Si 3s"], [12.9, 31.7, 2, "61% Cl 3p"], [13.1, 23.7, 2, "89% Cl 3p"], [13.4, 41.6, 2, "54% Cl 3p, 25% F 2p"], [15.2, 96.1, 2, "100% F 2p"], [15.8, 89.8, 4, "96% F 2p"], [16.6, 36.1, 2, "40% Cl 3p, 27% F 2p"], [16.8, 84.6, 4, "98% F 2p"], [20.0, 47.3, 2, "43% F 2p, 31% C 2p"], [20.0, 77.0, 4, "75% F 2p"], [23.4, 78.0, 2, "51% F 2p, 21% C 2s"], [26.1, 14.2, 2, "81% Cl 3s"], [38.0, 105.9, 4, "83% F 2s"], [40.5, 90.2, 2, "69% F 2s"], [285.9, 435.9, 2, "100% C 1s", "DFT's"], [674.8, 1012.8, 6, "100% F 1s", "DFT's"]], "BEB_cross_section_Å²": {"12 eV": 0.238, "15 eV": 1.01, "20 eV": 3.03, "30 eV": 6.59, "50 eV": 9.91, "70 eV": 11.0, "100 eV": 11.1, "200 eV": 9.36, "500 eV": 5.81, "1000 eV": 3.61}, "its_peak": {"eV": 88, "Å²": 11.1}, "BEB_rate_coefficient_for_Maxwellian_electrons_m³_per_s": {"kT = 2 eV": 1.6e-16, "kT = 3 eV": 1.5e-15, "kT = 5 eV": 1.1e-14, "kT = 10 eV": 6.5e-14}, "agreement": "Its first level, at 10.19 eV, is 2% above ωB97M-V's vertical ionisation energy. Its peak is 14% above that on Hartree–Fock's levels, and its rate at kT = 3 eV is 6% above theirs."}, "in_ωB97M-V": {"dipole_moment_D": 1.94, "mean_polarisability_Å³": 8.72}, "atoms_in_ωB97X-D3(BJ)_Å": "Si 0.000 0.000 0.000; F -1.103 2.523 -0.159; C -0.185 1.880 0.606; F 0.974 2.566 0.479; F -0.593 2.003 1.886; Cl 1.354 -0.543 1.445", "run_times": ["ωB97X-D3(BJ) relaxations of a neutral species, with its vibrations, and its single points in four functionals and with spin–orbit coupling, and its ions at that structure, its Hartree–Fock orbitals and its dipole in small fields, in PySCF (6 atoms): 506 s on 4 vCPUs (AMD EPYC).", "ωB97X-D3(BJ) single points of a neutral and its cation, with the neutral's Hartree–Fock orbitals and G0W0 levels, in PySCF (6 atoms): 37 s on 4 vCPUs (AMD EPYC)."]}